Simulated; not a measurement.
{"formula": "Sr2Bi2O2Se3", "space_group": "C2/m", "property": "phonon spectrum", "method": {"name": "harmonic phonons by finite displacements in r²SCAN", "program": "The DFT code for the forces and phonopy 4.13 for the interpolation, with our own scripts for the force constants and sums", "known_error": "In our tests of r²SCAN on insulators without moments, the highest optical frequency at Γ, without any longitudinal shift, was typically 1.3% from the measured one (91 crystals) and the entropy at 298 K 1.2% (62), with nine in ten within about 6 and 4%, but one soft polar mode was 30% too low."}, "notes": ["The force constants are from frozen waves at 6 distinct wavevectors, on a superlattice that is at least 8 Å across.", "The LO–TO splitting is from Born charges and ε∞ found by perturbation theory with r²SCAN.", "The optical frequencies at Γ are without the shift of the longitudinal modes.", "On a superlattice under 10 Å across the displacements may be off by 5% or more, since it has few of the long waves on which they rest.", "The sums over the modes are given whether or not the crystal survives to each temperature, and leave out anharmonicity and thermal expansion.", "An instability between the calculated wavevectors could be missed, as could a weak one to a uniform strain.", "The Debye temperature is that of a Debye spectrum with the same mean frequency, and can lie far from the usual one, which rests on the sound waves.", "The dispersion's lines are in the reciprocal axes of the conventional cell, and run from Γ up to the wave that doubles the primitive cell. A point with * is interpolated, which is least sure for the lowest branches, and can make a real mode imaginary. At ζ = 0 the longitudinal modes have their shift for that direction. On a superlattice under 10 Å across, a low mode with * can be off by half or more, as one was in our test of HfVGe.", "Wavevectors q are in the reciprocal axes of the conventional cell.", "The vibrations are calculated without spin–orbit coupling, which can shift them with such heavy atoms.", "The remaining notes are on the crystal's structure and ground state.", "Without spin–orbit coupling, the gap in r²SCAN of a compound of Pb, Bi or Po can be far wider than the real one, as it is in PbTe and Bi₂Te₃.", "With spin–orbit coupling a gap in r²SCAN is usually too narrow, so it needn't be nearer the real one than the gap without."], "values": {"has_imaginary_modes": false, "highest_frequency_cm-1": 572, "optical_frequencies_at_gamma_cm-1": [53, 56, 64, 68, 73, 79, 89, 94, 101, 106, 106, 121, 123, 139, 154, 155, 159, 170, 304, 306, 320, 327, 508, 555], "highest_longitudinal_frequency_at_gamma_cm-1": 572, "frequencies_at_zone_boundary_cm-1": {"q = (1, 0, 0)": [24, 41, 44, 49, 67, 67, 74, 75, 76, 87, 94, 97, 102, 104, 109, 132, 137, 149, 161, 169, 184, 307, 308, 325, 345, 524, 559], "q = (1, 0, 1/2)": [24, 35, 51, 53, 54, 62, 63, 68, 73, 86, 87, 103, 108, 110, 115, 137, 138, 158, 165, 168, 176, 305, 311, 327, 329, 533, 562], "q = (0, 0, 1/2)": [27, 35, 41, 41, 55, 59, 71, 81, 82, 88, 96, 104, 106, 108, 113, 138, 149, 153, 163, 164, 170, 302, 307, 324, 340, 537, 562], "q = (1/2, 1/2, 0)": [43, 56, 60, 62, 71, 74, 75, 84, 86, 97, 104, 110, 114, 119, 132, 133, 140, 147, 151, 167, 172, 293, 294, 349, 356, 516, 519], "q = (1/2, 1/2, 1/2)": [44, 54, 56, 64, 68, 74, 80, 89, 91, 97, 105, 106, 114, 121, 124, 126, 142, 147, 152, 167, 171, 290, 297, 348, 355, 520, 522]}, "dispersion_cm-1": {"(ζ, 0, 0)": {"ζ = 0": [0, 0, 0, 53, 64, 65, 68, 73, 79, 89, 97, 101, 106, 106, 123, 139, 153, 154, 157, 170, 180, 304, 306, 327, 345, 508, 555], "ζ = 1/2*": [13, 24, 48, 49, 55, 56, 64, 76, 77, 84, 95, 104, 104, 109, 113, 138, 146, 156, 163, 168, 180, 306, 307, 326, 346, 514, 558], "ζ = 1": [24, 41, 44, 49, 67, 67, 74, 75, 76, 87, 94, 97, 102, 104, 109, 132, 137, 149, 161, 169, 184, 307, 308, 325, 345, 524, 559]}, "(0, ζ, 0)": {"ζ = 0": [0, 0, 0, 53, 56, 68, 73, 76, 89, 94, 101, 106, 106, 121, 123, 138, 154, 155, 159, 166, 170, 306, 320, 327, 334, 508, 555], "ζ = 1/2*": [43, 51, 55, 69, 70, 77, 77, 86, 90, 97, 103, 109, 110, 121, 127, 128, 143, 150, 151, 165, 173, 293, 295, 349, 356, 516, 520], "ζ = 1": [24, 41, 44, 49, 67, 67, 74, 75, 76, 87, 94, 97, 102, 104, 109, 132, 137, 149, 161, 169, 184, 307, 308, 325, 345, 524, 559]}, "(0, 0, ζ)": {"ζ = 0": [0, 0, 0, 53, 64, 68, 70, 73, 79, 89, 95, 101, 106, 106, 123, 139, 148, 154, 158, 170, 170, 304, 306, 327, 334, 544, 555], "ζ = 1/4*": [17, 19, 34, 48, 57, 59, 72, 80, 80, 89, 96, 103, 104, 106, 119, 138, 149, 153, 160, 168, 170, 304, 306, 326, 337, 540, 559], "ζ = 1/2": [27, 35, 41, 41, 55, 59, 71, 81, 82, 88, 96, 104, 106, 108, 113, 138, 149, 153, 163, 164, 170, 302, 307, 324, 340, 537, 562]}}, "density_of_states": {"bin_width_cm-1": 40, "percent_of_modes": [3, 24, 25, 19, 8, 0, 0, 7, 7, 0, 0, 0, 3, 4, 0]}, "mean_frequency_cm-1": 166, "mean_frequency_by_element_cm-1": {"Sr": 121, "Bi": 88, "O": 375, "Se": 109}, "debye_temperature_of_the_mean_frequency_K": 319, "widest_gap_cm-1": 150, "branch_groups": [{"branches": 21, "range_cm-1": [0, 184], "kinetic_energy_percent": {"Se": 43, "Bi": 28, "Sr": 28}}, {"branches": 4, "range_cm-1": [290, 356], "kinetic_energy_percent": {"O": 95}}, {"branches": 2, "range_cm-1": [506, 572], "kinetic_energy_percent": {"O": 95}}], "zero_point_energy_meV_per_atom": 30.9, "vibrational_free_energy_meV_per_atom": {"50 K": 30, "100 K": 24, "200 K": 0, "298 K": -34, "600 K": -182, "1000 K": -437}, "vibrational_entropy_J_per_K_mol_atoms": {"50 K": 6.2, "100 K": 15.7, "200 K": 29.1, "298 K": 38.1, "600 K": 54.8, "1000 K": 67.3}, "isochoric_heat_capacity_J_per_K_mol_atoms": {"50 K": 10.3, "100 K": 16.9, "200 K": 21.5, "298 K": 23.1, "600 K": 24.4, "1000 K": 24.8}, "isochoric_specific_heat_at_298_K_J_per_g_K": 0.241, "mean_on_site_force_constant_N_per_m": {"Sr": 88, "Bi": 152, "O": 146, "Se": 63}, "rms_displacement_along_one_axis_at_298_K_Å": {"Sr": 0.11, "Bi": 0.107, "O": 0.108, "Se": 0.124}, "rms_displacement_along_one_axis_at_0_K_Å": {"Sr": 0.044, "Bi": 0.035, "O": 0.059, "Se": 0.048}, "rms_displacement_by_axis_at_298_K_Å": {"Sr": {"a": 0.113, "b": 0.101, "c": 0.126}, "Bi": {"a": 0.118, "b": 0.098, "c": 0.113}, "O": {"a": 0.117, "b": 0.101, "c": 0.116}, "Se": {"a": 0.122, "b": 0.106, "c": 0.156}}}, "structure": {"cell": {"a": 13.566, "b": 4.101, "c": 9.581, "beta": 123.17}, "sites": [["Sr", "4i", 0.1069, 0, 0.3977], ["Bi", "4i", 0.3086, 0, 0.8624], ["O", "4i", 0.3126, 0, 0.6479], ["Se", "2a", 0, 0, 0], ["Se", "4i", 0.3714, 0, 0.2858]], "relaxed_in": "r²SCAN", "starting_structure": "a measured one from the Crystallography Open Database"}, "ground_state": {"method": "r²SCAN", "program": "dft", "energy_above_hull_meV_per_atom": 0, "magnetic_order": "none"}, "notes_on_the_results": {"notes": ["The zone's boundary is listed only where a wave doubles the cell. The softest mode there has 53% of its kinetic energy on Se and 43% on Bi. Se moves furthest.", "The remaining notes are on the crystal's structure and ground state.", "The crystal's relaxation began in space group P2_1/c with 18 atoms in the primitive cell, and ended within 0.03 Å of the higher symmetry of space group C2/m."]}, "run_times": {"this_property": ["r²SCAN single point, 21 runs (9 atoms, 128 k-points): 33 to 60 s each on 4 vCPUs (AMD EPYC), summing to 16 min.", "r²SCAN single point, 60 runs (18 atoms, 64 k-points): 19 to 35 s each on 16 vCPUs (AMD EPYC), summing to 24 min.", "r²SCAN DFPT permittivity and Born charges with their ground state (9 atoms, 81 k-points, 375-point k-mesh for the density and further k-points of its own for the field's response): 2.3 min on 16 vCPUs (AMD EPYC).", "phonopy, phonon spectrum and thermal properties from given force constants (9 atoms): 4 s on 4 vCPUs (Intel Xeon).", "phonopy, phonon density of states from given force constants (9 atoms): 3 s on 4 vCPUs (Intel Xeon).", "phonopy, phonon dispersion from given force constants (9 atoms): 2 s on 4 vCPUs (Intel Xeon).", "Together these used 8.1 vCPU-hours."]}}